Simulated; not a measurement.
{"formula": "SrRh2(P2O7)2", "space_group": "P-1", "property": "Seebeck coefficient against doping and temperature", "of": {"carriers": "holes"}, "method": {"name": "Boltzmann equation at a constant relaxation time, on HSE06's bands with spin–orbit coupling, as our own script fitted them to its levels and r²SCAN's", "program": "The DFT code and BoltzTraP2 26.3.1", "known_error": "In our only tests with gaps over 1 eV in r²SCAN, on three oxides and TiCoSb, whose gaps reach 2.2 eV, it fell short of all 14 measured coefficients, typically by a third."}, "notes": ["BoltzTraP2 interpolated the bands from 405 k-points that symmetry leaves distinct, and misses further points near the edges by about 1 meV.", "Each mass is that of one parabolic band with as many holes and the same conductivity or Seebeck coefficient.", "The values without an axis are for grains of all orientations side by side. In so low a symmetry the axes are the conductivity's principal ones, which are found anew at each doping and temperature.", "While one sign of carrier conducts, the coefficient depends on how the relaxation time changes with energy, and not on its length. The second set of values has scattering in proportion to the density of states, which in doped crystals missed measurements by more, nearly always falling short, and sometimes had the wrong sign.", "The highest power factor is sought among the dopings of 10¹⁷ to 10²¹ per cm³ that give the coefficient the carriers' own sign, and leave the Fermi level within 0.5 eV of the gap.", "Doping only moves the Fermi level in the static crystal's bands, which is crude at 10²¹ per cm³. Phonon drag and polarons are left out, and whether the crystal can be so doped or so heated isn't calculated.", "The remaining notes are on the crystal's structure and ground state.", "In our tests on compounds of Rh, Ir, Pd, Pt or Au with oxygen or a halogen, the gap in r²SCAN was typically 30 to 50% narrower than HSE06's, which may itself be too wide."], "values": {"net_doping_per_cm3": [1e+18, 1e+19, 1e+20, 1e+21], "seebeck_coefficient_microvolt_per_K": {"300 K": [678, 480, 282, 90], "600 K": [738, 539, 341, 145], "900 K": [775, 577, 378, 182]}, "seebeck_coefficient_with_scattering_by_density_of_states_microvolt_per_K": {"300 K": [639, 441, 247, 63], "600 K": [704, 506, 308, 110], "900 K": [743, 544, 346, 148]}, "seebeck_coefficient_by_axis_microvolt_per_K": {"best conducting": {"300 K": [669, 471, 273, 76], "600 K": [718, 519, 321, 120], "900 K": [752, 554, 355, 165]}, "second": {"300 K": [695, 497, 299, 107], "600 K": [756, 558, 360, 163], "900 K": [790, 592, 393, 186]}, "third": {"300 K": [672, 474, 281, 135], "600 K": [810, 612, 416, 235], "900 K": [849, 651, 453, 255]}}, "conductivity_over_relaxation_time_1e18_per_ohm_m_s": {"300 K": [0.0088, 0.088, 0.87, 7.4], "600 K": [0.0063, 0.063, 0.62, 5.3], "900 K": [0.0045, 0.045, 0.44, 3.9]}, "conductivity_over_relaxation_time_by_axis_1e18_per_ohm_m_s": {"best conducting": {"300 K": [0.017, 0.17, 1.6, 13], "600 K": [0.011, 0.11, 1.0, 8.2], "900 K": [0.0068, 0.068, 0.67, 5.6]}, "second": {"300 K": [0.0088, 0.088, 0.88, 8.4], "600 K": [0.0073, 0.073, 0.72, 6.6], "900 K": [0.0056, 0.056, 0.56, 5.0]}, "third": {"300 K": [0.001, 0.01, 0.1, 0.82], "600 K": [0.00099, 0.0099, 0.098, 1.0], "900 K": [0.001, 0.01, 0.1, 1.0]}}, "fermi_level_below_the_valence_band_top_eV": {"300 K": [-0.15, -0.09, -0.02, 0.07], "600 K": [-0.35, -0.23, -0.11, 0.03], "900 K": [-0.57, -0.39, -0.21, -0.02]}, "conductivity_mass_in_electron_masses": {"300 K": [3.2, 3.2, 3.2, 3.8], "600 K": [4.5, 4.5, 4.5, 5.4], "900 K": [6.3, 6.3, 6.4, 7.3]}, "seebeck_mass_in_electron_masses": {"300 K": [4.2, 4.2, 4.1, 3.2], "600 K": [3.3, 3.3, 3.3, 2.9], "900 K": [3.0, 3.0, 2.9, 2.7]}, "highest_power_factor_over_relaxation_time_1e10_W_per_m_K2_s": {"300 K": 9.1, "600 K": 12, "900 K": 13}, "doping_at_that_power_factor_per_cm3": {"300 K": 4e+20, "600 K": 6e+20, "900 K": 9e+20}, "seebeck_coefficient_at_that_power_factor_microvolt_per_K": {"300 K": 175, "600 K": 190, "900 K": 195}, "gap_of_these_bands_eV": 3.47}, "structure": {"cell": {"a": 4.785, "b": 7.136, "c": 7.758, "alpha": 91.18, "beta": 91.66, "gamma": 107.78}, "sites": [["Sr", "1a", 0, 0, 0], ["Rh", "1b", 0, 0, 0.5], ["Rh", "1e", 0.5, 0.5, 0], ["P", "2i", 0.0507, 0.6309, 0.7617], ["P", "2i", 0.3784, 0.7593, 0.3073], ["O", "2i", 0.0892, 0.3522, 0.0646], ["O", "2i", 0.1043, 0.8272, 0.677], ["O", "2i", 0.1759, 0.8901, 0.2968], ["O", "2i", 0.1789, 0.5404, 0.3488], ["O", "2i", 0.3377, 0.5852, 0.7839], ["O", "2i", 0.3969, 0.1974, 0.5471], ["O", "2i", 0.4986, 0.758, 0.124]], "relaxed_in": "r²SCAN", "starting_structure": "a guess, made by putting other elements into another crystal's structure, and relaxing or resizing it with learned potentials"}, "ground_state": {"method": "r²SCAN", "program": "dft", "energy_above_hull_meV_per_atom": 0, "magnetic_order": "none"}, "notes_on_the_results": {"notes": ["The bands are r²SCAN's, corrected by a fit to HSE06's own levels at 44 k-points. Near the edges the fit misses a point that is left out of it by about 2 meV, on average.", "The bands have a gap of 3.47 eV, against a gap of 1.83 eV in r²SCAN with spin–orbit coupling.", "Within 0.3 eV of their top, the valence bands have maxima at the zone-boundary point k = (0.5, 0, −0.5) (one valley) and at a point near k = (0.36, −0.4, 0) (2 valleys, 0.19 eV lower). Here k is in the reciprocal axes of the conventional cell. Valleys with a barrier of under 15 meV between them count as one."]}, "run_times": {"this_property": ["r²SCAN+SOC single point with band energies, 8 runs (21 atoms, 48 k-points): from 21 s (bands at 14 k-points) to 68 s (bands at 102 k-points) on 16 vCPUs (AMD EPYC), summing to 5.4 min.", "Gaussian-process model of a hybrid's correction to the bands, 3 runs: 2 to 3 s each on 4 vCPUs (AMD EPYC), summing to 8 s.", "HSE06+SOC single point with band energies, 3 runs (21 atoms, 24 k-points, light settings): from 87 s to 2.4 min (both of those: bands at 9 k-points) on 32 vCPUs, summing to 5.4 min.", "BoltzTraP2, band interpolation and Boltzmann transport (21 atoms, 10 bands, 405 irreducible k-points): 9 s on 4 vCPUs (AMD EPYC).", "BoltzTraP2, band interpolation and search for valleys (21 atoms, 10 bands, 405 irreducible k-points): 5 s on 4 vCPUs (AMD EPYC).", "Together these used 4.3 vCPU-hours."]}}